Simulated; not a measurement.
{"formula": "RbVO2(SO4)", "space_group": "P2_12_12_1", "property": "elastic stiffness", "method": {"name": "r²SCAN, from the stresses under strains of about 1% with the atoms relaxed, at 0 K", "program": "dft", "known_error": "In our tests of r²SCAN on semiconductors and insulators without moments, the bulk modulus was typically 6% from the measured one (167 crystals), and the shear modulus 4%, mostly too high (57)."}, "notes": ["The constants are the independent ones, in Voigt's notation, with x along a and y in the plane of a and b.", "The first three moduli are a polycrystal's, as Hill's means of Reuss's and Voigt's bounds, and they give the sound speeds and the Debye temperature. The hydrostatic bulk modulus is a single crystal's, in the limit of zero pressure. The minimum conductivity is Cahill's estimate of what vibrations alone would carry in the same solid fully disordered, at high temperature, and isn't the crystal's.", "An elastically stable crystal can still have unstable vibrations.", "The remaining notes are on the crystal's structure and ground state.", "The gap in r²SCAN is typically 20 to 30% too narrow, by our tests."], "caution": "Some of these results are doubtful; see the notes after them.", "structure": {"cell": {"a": 5.52, "b": 8.927, "c": 10.956}, "sites": [["Rb", "4a", -0.0065, 0.1887, 0.3481], ["V", "4a", 0.0391, 0.1517, 0.9433], ["S", "4a", 0.0193, 0.5487, 0.7849], ["O", "4a", 0.047, 0.3891, 0.8029], ["O", "4a", 0.0335, 0.6387, 0.894], ["O", "4a", 0.0401, 0.9996, 0.0181], ["O", "4a", 0.1763, 0.7625, 0.4836], ["O", "4a", 0.2024, 0.6028, 0.6893], ["O", "4a", 0.2107, 0.0823, 0.7872]], "relaxed_in": "r²SCAN", "starting_structure": "a calculated one from the Materials Project"}, "values": {"bulk_modulus_GPa": 27.2, "shear_modulus_GPa": 10.8, "young_modulus_GPa": 28.5, "poisson_ratio": 0.33, "elastically_stable": true, "elastic_constants_GPa": {"C11": 55.8, "C12": 19.3, "C13": 23.2, "C22": 29.9, "C23": 24.3, "C33": 32.5, "C44": 12.9, "C55": 16.3, "C66": 17.4}, "density_g_per_cm3": 3.25, "hydrostatic_bulk_modulus_GPa": 26.5, "bulk_modulus_bounds_GPa": [26.5, 28.0], "shear_modulus_bounds_GPa": [8.8, 12.7], "universal_anisotropy_index": 2.3, "bulk_over_shear_modulus": 2.53, "young_moduli_along_x_y_z_GPa": [38.9, 11.6, 11.4], "linear_compressibilities_along_x_y_z_per_TPa": [6.27, 20.5, 11.0], "longitudinal_sound_speed_km_per_s": 3.58, "transverse_sound_speed_km_per_s": 1.82, "mean_sound_speed_km_per_s": 2.04, "debye_temperature_K": 246, "minimum_lattice_thermal_conductivity_W_per_m_K": 0.66}, "ground_state": {"method": "r²SCAN", "program": "dft", "energy_above_hull_meV_per_atom": 0, "magnetic_order": "none"}, "notes_on_the_results": {"notes": ["The crystal is so anisotropic that its polycrystal's shear modulus, and what follows from that, is only a rough guide."]}, "run_times": {"this_property": ["r²SCAN relaxation in a fixed cell for the elastic constants, 7 runs (36 atoms, 32 k-points): from 32 s (4 steps) to 78 s (9 steps) on 16 vCPUs (AMD EPYC), summing to 7.0 min."]}}